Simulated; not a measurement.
{"material": "amorphous Hf₅₆Zr₄₄ oxide", "nominal_atomic_percent": {"Hf": 18.67, "O": 66.67, "Zr": 14.67}, "how_its_cells_were_made": "The learned potential PET-MAD-S 1.6 cooled 6 melts of about 102 atoms (starting temperature 4000 to 4400 K) at 89 to 98 K/ps, with its pressure corrected to DFT's, to 45% of their starting temperature, and then to 300 K in a few ps. VASP, in r²SCAN+rVV10 without spin, then relaxed each glass's atoms and volume at 0 K. Springs kept the hot anions from pairing. So fast a quench leaves more disorder than a real glass has, and the composition may really crystallise or unmix.", "cell": "Number 5 of 6. One cell's values scatter about the glass's.", "atoms_in_the_cell": {"Hf": 19, "O": 68, "Zr": 15}, "structure": {"method": "A learned potential's quench, last relaxed in r²SCAN+rVV10 by our DFT code.", "cubic_cell_side_angstrom": 10.815, "positions_angstrom": {"Hf": [[4.39, 3.63, 8.32], [9.86, 10.23, 4.24], [4.84, 3.55, 1.28], [9.71, 7.46, 1.84], [6.05, 3.45, 4.19], [0.74, 8.96, 6.82], [5.21, 0.51, 9.53], [1.61, 5.45, 2.04], [0.06, 5.61, 4.98], [8.61, 7.51, 6.89], [0.11, 7.33, 9.74], [9.92, 4.28, 10.79], [9.07, 2.66, 6.0], [1.5, 10.02, 1.96], [2.21, 9.82, 9.79], [7.03, 5.8, 9.9], [9.71, 0.61, 0.63], [7.64, 9.16, 10.05], [6.12, 1.18, 6.29]], "O": [[0.72, 10.5, 5.53], [8.54, 1.61, 1.93], [4.69, 7.21, 7.44], [8.04, 1.17, 7.07], [1.56, 2.12, 4.99], [2.38, 7.2, 2.63], [4.73, 8.14, 5.04], [5.76, 5.2, 0.62], [2.81, 5.02, 8.62], [3.44, 5.93, 4.91], [5.38, 9.96, 2.82], [4.23, 2.96, 10.22], [10.79, 0.53, 2.6], [10.64, 6.17, 3.07], [8.08, 7.47, 2.97], [0.9, 8.77, 0.22], [2.87, 9.33, 6.3], [4.4, 0.38, 7.45], [10.72, 8.91, 2.84], [5.44, 5.26, 8.81], [10.12, 8.26, 8.12], [7.94, 10.16, 3.65], [6.94, 7.54, 5.81], [8.9, 0.02, 9.6], [9.89, 3.84, 4.53], [8.52, 5.58, 0.95], [4.75, 4.12, 6.2], [3.22, 0.79, 9.9], [4.18, 3.39, 3.45], [7.14, 3.11, 5.82], [6.59, 7.56, 0.22], [2.66, 2.69, 7.38], [6.15, 10.11, 5.72], [1.52, 4.37, 3.75], [3.7, 7.02, 0.16], [1.4, 10.57, 8.06], [4.0, 1.46, 5.26], [5.49, 7.39, 2.66], [5.93, 10.04, 0.22], [9.57, 8.87, 5.73], [9.4, 5.87, 6.27], [6.67, 3.77, 2.37], [1.35, 4.73, 6.26], [1.1, 7.43, 5.48], [10.59, 5.4, 9.07], [7.61, 7.33, 8.65], [0.97, 0.46, 0.22], [0.32, 6.1, 0.61], [6.17, 1.42, 4.0], [1.79, 7.87, 8.64], [8.33, 9.95, 1.09], [6.79, 1.49, 10.49], [9.66, 1.37, 4.67], [2.74, 9.91, 3.59], [8.13, 4.15, 9.53], [9.25, 7.9, 10.67], [2.89, 4.09, 1.25], [0.16, 3.56, 1.66], [2.36, 1.38, 2.24], [10.11, 2.9, 7.65], [9.57, 2.32, 10.44], [6.43, 9.97, 8.5], [6.42, 5.47, 4.25], [5.03, 1.53, 1.61], [3.21, 9.73, 0.91], [1.06, 3.28, 10.0], [5.9, 2.19, 8.19], [4.03, 9.1, 9.16]], "Zr": [[2.37, 0.72, 6.43], [2.89, 3.73, 5.2], [4.87, 9.21, 7.06], [2.27, 2.18, 0.28], [2.8, 7.93, 4.44], [6.88, 5.91, 2.24], [6.58, 8.72, 4.06], [5.23, 6.19, 5.75], [4.08, 0.78, 3.3], [8.11, 1.94, 9.06], [0.97, 3.98, 8.11], [3.59, 6.82, 9.07], [0.24, 2.49, 3.42], [4.82, 8.46, 1.07], [6.93, 0.52, 1.93]]}}, "density": {"method": "The volume that VASP's r²SCAN+rVV10 gave after the learned potential's quench.", "known_error": "It was 4% from the measured density (root mean square) in 45 oxide glasses and dense films.", "g_per_cm3": 7.68}, "thermal_conductivity": {"method": "Calculated by the harmonic theory of Allen and Feldman, in r²SCAN+rVV10 without spin, by our plane-wave PAW DFT code. That relaxed the cell's atoms again at its volume, to 0.003 eV/Å, and found its force constants by perturbation theory, at 500 eV and Γ. They were interpolated to 4×4×4 wavevectors, with the long-ranged forces of the Born charges. A mode's diffusivity sums its couplings to the others by the heat flux, and we gave that sum's delta function a Gaussian's standard deviation of 1.1 meV, which is four spacings of the lower half of the modes. The modes have Bose–Einstein statistics, and the structure is frozen at every temperature. Anharmonicity, the long free paths of sound waves, any electrons' heat and a film's interfaces are left out.", "known_error": "It usually reads low, and it failed its check on films. For about 55 bulk oxide glasses at room temperature, it gave a median 0.8 of the measured value, and 0.65 to 1.1 for eight in ten. About a quarter of those were measured as diffusivities, which we multiplied by our own heat capacities. For 19 oxide and nitride films the median was 0.8 too, but that range was 0.5 to 1.6, and it predicted the changes between one laboratory's films no better than assuming none. In–Zn and In–Ga–Zn oxides read 0.45 to 0.75, and no oxide of Hf or Zr could be checked. Other temperatures are nearly unchecked, and the cold values can be much lower still, as Si₃N₄'s was at 100 K.", "at_300_k_w_per_m_k": 0.884, "along_x_y_and_z_at_300_k_w_per_m_k": [0.854, 0.878, 0.922], "by_temperature_w_per_m_k": {"100 K": 0.42, "150 K": 0.594, "200 K": 0.724, "250 K": 0.818, "300 K": 0.884, "400 K": 0.967, "500 K": 1.01, "600 K": 1.04}}, "dielectric_response": {"method": "Perturbation theory in r²SCAN+rVV10 by our DFT code, on a shifted 2×2×2 mesh, with the ions' part from the harmonic modes at Γ. One soft mode can dominate that part in a cell.", "known_error": "These weren't themselves checked against measurements. In 356 oxide cells both constants were a median 2% above those of a method in VASP, whose static constant erred by about 25% against measured oxides. That one was 1.6 to 1.8 times too high for five of nine films with much La or Zr, and only 0.4 to 0.6 of the four highest measured constants, those of Nb₂O₅, SrTa₂O₆, LaLuO₃ and a bismuth borate.", "electronic_dielectric_constant": 4.52, "static_dielectric_constant": 20.8, "mean_born_charges_e": {"Hf": 5.02, "O": -2.53, "Zr": 5.12}}, "run_times": ["r²SCAN+rVV10 relaxation, perturbation theory with a field and Allen–Feldman sums in our DFT code (102 atoms): 742 s on 16 vCPUs (AMD EPYC)."]}